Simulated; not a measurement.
{"formula": "GeSe2", "space_group": "I-42d", "property": "a dopant's or impurity's charge states, levels and formation energy", "of": {"defect": "Cr on Ge's site"}, "series": ["Guests on Ge's site in GeSe2 (I-42d)", "Cr on Ge's site in different crystals"], "results": {"r²SCAN+rVV10": {"method": {"name": "r²SCAN+rVV10 supercell at one k-point, searched from several starting structures in PBEsol, corrected for its size, and set against HSE06's band edges, with the energies of the states that are stable or nearly so from a larger supercell of 96 atoms", "program": "VASP 6.6.1 for the supercells and the alignment of the band edges, and our DFT code for the host's permittivities, gap in HSE06 and competing phases, with our own scripts for the search, the relaxations and the size correction", "known_error": "As it's run here, against 45 measured levels of 3d metals on a site (19 in Si or Ge), this method was 0.21 eV off on average, or 17% of the gap (101% at worst), and mostly too high, where guessing mid-gap is 24% off. Any that it didn't find in the gap (8) count as at its edge. That missed our pass mark, since it often mistook the change from one guest to another. As it's run here, 30 levels of 3d metals were 0.19 eV from measured ones on average, or 22% of their mean depth, and mostly too high. Any that it didn't find in the gap (1) count as at its edge. The tests of the method as it's run here weren't blind: the calculation, and our rules for which values count, were refined after results on those cases had been seen, though nothing was fitted to them. With earlier builds and no larger supercell, a blind test passed our mark on 28 levels of Ti to Cu, nearly all in tetrahedral semiconductors, whose depths were 0.18 eV from measured ones on average (21% of the mean depth), though both in gaps of over 3.5 eV were 0.8 eV too high. Formation energies were checked only for 8 interstitial 3d metals in Si, and were 0.43 eV (16%) from measured ones on average, and mostly too low.", "formation_energies": "They are VASP's, all lowered by 0.03 eV, which is our DFT code's difference from it on single points at a charge of 0, each with its own elements. That is because VASP's PAW files here are lighter."}, "values": {"host_band_gap_in_HSE06_eV": 2.38, "stable_charges": [1, 0, -1, -2, -3], "transition_levels": [{"charges": "+1/0", "above_valence_band_eV": 0.28, "below_conduction_band_eV": 2.09}, {"charges": "0/-1", "above_valence_band_eV": 1.21, "below_conduction_band_eV": 1.17}, {"charges": "-1/-2", "above_valence_band_eV": 2.07, "below_conduction_band_eV": 0.31}, {"charges": "-2/-3", "above_valence_band_eV": 2.09, "below_conduction_band_eV": 0.28}], "formation_energy_with_fermi_level_at_valence_band_top_eV": {"+2": 1.48, "+1": 1.0, "0": 1.28, "-1": 2.49, "-2": 4.56, "-3": 6.66, "-4": 9.57}, "formation_energy_with_fermi_level_in_mid_gap_eV": 1.28, "growth_for_these_energies": {"favours_the_defect": "most", "chemical_potentials_from_elements_at_0_K_eV": {"Cr": -2.11, "Ge": -0.9}, "in_equilibrium_with": ["elemental Se", "solid Cr₂Se₃ from the Materials Project"]}, "unpaired_electrons": {"+1": 1, "0": 2, "-1": 3, "-2": 4, "-3": 3}}, "bader_charges": {"method": "Bader's partition of r²SCAN+rVV10's density in our DFT code, on VASP's structures and spins, in units of e. They are usually much smaller than formal charges.", "by_the_cell's_charge": {"+1": {"guest": 1.2, "atom_that_it_replaces": 1.01, "nearest_neighbours": [{"element": "Se", "count": 4, "mean_charge": -0.47, "in_the_perfect_crystal": -0.5}]}, "0": {"guest": 1.21, "atom_that_it_replaces": 1.01, "nearest_neighbours": [{"element": "Se", "count": 4, "mean_charge": -0.56, "in_the_perfect_crystal": -0.5}]}, "−1": {"guest": 1.19, "atom_that_it_replaces": 1.01, "nearest_neighbours": [{"element": "Se", "count": 4, "mean_charge": -0.64, "in_the_perfect_crystal": -0.5}]}, "−2": {"guest": 1.07, "atom_that_it_replaces": 1.01, "nearest_neighbours": [{"element": "Se", "count": 4, "mean_charge": -0.7, "in_the_perfect_crystal": -0.5}]}, "−3": {"guest": 1.2, "atom_that_it_replaces": 1.01, "nearest_neighbours": [{"element": "Se", "count": 5, "mean_charge": -0.66, "in_the_perfect_crystal": -0.5}]}}}, "second_code": {"method": "Our DFT code repeated the stable states in r²SCAN+rVV10 as single points on VASP's structures and spins, with its own PAW files and its own energies of the elements. It then searched each for a lower electronic state, with the spin free and the atoms held. The structures, the band edges, any change in a larger supercell and any hydrogen-like estimate are taken from the first calculation, so those aren't checked.", "levels_above_valence_band": {"(+1/0)": {"VASP_eV": 0.28, "dft_eV": 0.27, "difference_as_percent_of_the_gap": -0.4}, "(0/−1)": {"VASP_eV": 1.21, "dft_eV": 1.22, "difference_as_percent_of_the_gap": 0.3}, "(−1/−2)": {"VASP_eV": 2.07, "dft_eV": 2.09, "difference_as_percent_of_the_gap": 1.0}, "(−2/−3)": {"VASP_eV": 2.09, "dft_eV": 2.05, "difference_as_percent_of_the_gap": -1.9}}, "formation_energy_from_the_elements_in_mid_gap": {"VASP_eV": 0.11, "dft_eV": 0.08, "difference_as_percent": -25.7}, "search_by_charge": {"+1": "It found no state more than 0.05 eV lower.", "0": "It found no state more than 0.05 eV lower.", "−1": "It found no state more than 0.05 eV lower.", "−2": "It found no state more than 0.05 eV lower.", "−3": "It found no state more than 0.05 eV lower."}}}, "HSE06": {"method": {"name": "HSE06 supercell at one k-point, with the atoms relaxed from where r²SCAN+rVV10 left them after a search in PBEsol, and also from where the other hybrid did, and corrected for its size, with r²SCAN+rVV10's changes of energy in a larger supercell of 96 atoms", "program": "Our DFT code, after the semilocal runs in VASP 6.6.1, with our own scripts for the search, the relaxations and the size correction", "known_error": "As it's run here, against 45 measured levels of 3d metals on a site (19 in Si or Ge), this method was 0.18 eV off on average, or 16% of the gap (101% at worst), where guessing mid-gap is 24% off. Any that it didn't find in the gap (7) count as at its edge. That missed our pass mark, since it often mistook the change from one guest to another. As it's run here, 30 levels of 3d metals were 0.18 eV from measured ones on average, or 21% of their mean depth. Any that it didn't find in the gap (5) count as at its edge. The tests of the method as it's run here weren't blind: the calculation, and our rules for which values count, were refined after results on those cases had been seen, though nothing was fitted to them."}, "values": {"host_band_gap_eV": 2.45, "stable_charges": [1, 0, -1, -2], "transition_levels": [{"charges": "+1/0", "above_valence_band_eV": 0.01, "below_conduction_band_eV": 2.43}, {"charges": "0/-1", "above_valence_band_eV": 0.92, "below_conduction_band_eV": 1.52}, {"charges": "-1/-2", "above_valence_band_eV": 1.88, "below_conduction_band_eV": 0.57}], "capture_of_a_carrier": {"charge_before": 0, "captures": "electron", "zero_phonon_line_eV": 1.52, "relaxation_energy_eV": 0.43, "mean_phonon_energy_meV": 22, "huang_rhys_factor": 19.9, "classical_barrier_to_nonradiative_capture_eV": 0.69, "emission_peak_if_radiative_eV": 1.09, "emission_width_at_300_K_eV": 0.36}}}, "DD-RSH-CAM": {"method": {"name": "DD-RSH-CAM supercell at one k-point, with the atoms relaxed from where r²SCAN+rVV10 left them after a search in PBEsol, and also from where the other hybrid did, and corrected for its size, with r²SCAN+rVV10's changes of energy in a larger supercell of 96 atoms", "program": "Our DFT code, after the semilocal runs in VASP 6.6.1, with our own scripts for the search, the relaxations and the size correction", "known_error": "As it's run here, against 42 measured levels of 3d metals on a site (19 in Si or Ge), this method was 0.23 eV off on average, or 19% of the gap (89% at worst), where guessing mid-gap is 24% off. Any that it didn't find in the gap (7) count as at its edge. That missed our pass mark, since it often mistook the change from one guest to another. It gave no value for 3 more. As it's run here, 27 levels of 3d metals were 0.44 eV from measured ones on average, or 51% of their mean depth. We count that as a miss. Any that it didn't find in the gap (7) count as at its edge. It gave no value for 3 more, which may be the harder ones. The tests of the method as it's run here weren't blind: the calculation, and our rules for which values count, were refined after results on those cases had been seen, though nothing was fitted to them."}, "values": {"host_band_gap_eV": 2.85, "stable_charges": [1, 0, -1, -2], "transition_levels": [{"charges": "+1/0", "above_valence_band_eV": 0.22, "below_conduction_band_eV": 2.63}, {"charges": "0/-1", "above_valence_band_eV": 0.63, "below_conduction_band_eV": 2.22}, {"charges": "-1/-2", "above_valence_band_eV": 1.7, "below_conduction_band_eV": 1.15}], "capture_of_a_carrier": {"charge_before": -2, "captures": "hole", "zero_phonon_line_eV": 1.7, "relaxation_energy_eV": 0.46, "mean_phonon_energy_meV": 21, "huang_rhys_factor": 21.9, "classical_barrier_to_nonradiative_capture_eV": 0.84, "emission_peak_if_radiative_eV": 1.24, "emission_width_at_300_K_eV": 0.37}}}}, "formation_energy_from_the_elements_in_mid_gap": {"about": "The guest comes from its element at 0 K, and any atom that it replaces returns to its own, so no compound limits their chemical potentials. The Fermi level is in the middle of HSE06's gap, and each method has its own lowest charge there. The elements have r²SCAN's structures and magnetic orders in each method, but for weak moments and moves worth under 0.05 eV, and any change that r²SCAN found in a larger supercell is added in each. Unless it's noted otherwise, the r²SCAN and rev-vdW-DF2 values are VASP's, shifted by our DFT code's difference from it on single points in r²SCAN. The HSE06 value comes from the same code and supercells as its levels, with no dispersion forces. The rev-vdW-DF2 value comes from single points in VASP on r²SCAN's structures and spins, at each charge within 0.5 eV of the lowest in r²SCAN. HSE06's and rev-vdW-DF2's formation energies haven't been checked against measurements. The charge in mid-gap is 0 in r²SCAN+rVV10, −1 in HSE06, 0 in rev-vdW-DF2. HSE06's value rests on elemental Cr, and a hybrid is poorly suited to a magnetic metal.", "r²SCAN+rVV10": {"program": "VASP, shifted towards our DFT code", "charge": 0, "energy_eV": 0.08}, "HSE06": {"program": "our DFT code", "charge": -1, "energy_eV": 0.09, "by_charge_with_fermi_level_at_valence_band_top_eV": {"+1": 0.38, "0": 0.39, "−1": 1.31, "−2": 3.19}}, "rev-vdW-DF2": {"program": "VASP, shifted towards our DFT code", "charge": 0, "energy_eV": 0.18}, "agreement": {"on_the_sign": "too near zero to tell", "spread_eV": 0.1, "spread_as_percent_of_the_mean_size": 86}}, "explaining_quantities": {"about": "These are for the first supercell, and the charges that came out stable, except those whose energy is only an estimate. Each functional relaxes from the last one's structure, and stops once it's predicted to gain under 8 meV more (16 in r²SCAN, after its first step), so distances may be a few hundredths of an Å off its own minimum, or still the last one's. One k-point can split bonds that should be equal, by as much as 6% for a soft centre in a narrow gap, and so a splitting of that size doesn't show a real distortion. A guest's move off its site may be false too. Orbitals are Kohn–Sham ones at the supercell's one k-point, which misses the band edges, and count from that functional's own valence-band top with no correction for the cell's charge, so they aren't transition levels. The nearest atoms needn't all be bonded.", "host_band_edges_on_r²SCAN+rVV10's_structure_with_the_mean_potentials_aligned": {"r²SCAN+rVV10": {"valence_band_top_eV": 0.0, "conduction_band_bottom_eV": 1.8}, "HSE06": {"valence_band_top_eV": -0.28, "conduction_band_bottom_eV": 2.09}}, "host_static_permittivity_in_r²SCAN_principal_values": [9.4, 9.4, 10.5], "r²SCAN+rVV10": {"moments_and_shares": "within VASP's atomic spheres", "nearest_atoms_of_the_replaced_atom_Å": {"Se": [2.37, 2.37, 2.37, 2.37]}, "by_charge": {"+1": {"nearest_atoms_Å": {"Se": [2.29, 2.29, 2.29, 2.3]}, "guest_off_its_site_Å": 0.01, "largest_move_of_a_host_atom_Å": 0.09, "the_cell's_moment_μB": 1, "moment_on_the_guest_μB": 1.88, "highest_filled_orbital": {"eV": -0.16, "percent_on_the_guest": 5}, "lowest_empty_orbital": {"eV": 0.15, "percent_on_the_guest": 36}}, "0": {"nearest_atoms_Å": {"Se": [2.31, 2.32, 2.32, 2.32]}, "guest_off_its_site_Å": 0.02, "largest_move_of_a_host_atom_Å": 0.09, "the_cell's_moment_μB": 2, "moment_on_the_guest_μB": 2.16, "highest_filled_orbital": {"eV": 0.15, "percent_on_the_guest": 32}, "lowest_empty_orbital": {"eV": 1.07, "percent_on_the_guest": 54}}, "-1": {"nearest_atoms_Å": {"Se": [2.38, 2.38, 2.41, 2.41]}, "guest_off_its_site_Å": 0.21, "largest_move_of_a_host_atom_Å": 0.29, "the_cell's_moment_μB": 3, "moment_on_the_guest_μB": 2.73, "highest_filled_orbital": {"eV": 0.64, "percent_on_the_guest": 46}, "lowest_empty_orbital": {"eV": 1.49, "percent_on_the_guest": 61}}, "-2": {"nearest_atoms_Å": {"Se": [2.46, 2.47, 2.47, 2.48]}, "guest_off_its_site_Å": 0.07, "largest_move_of_a_host_atom_Å": 0.34, "the_cell's_moment_μB": 4, "moment_on_the_guest_μB": 3.25, "highest_filled_orbital": {"eV": 1.27, "percent_on_the_guest": 63}, "lowest_empty_orbital": {"eV": 2.09, "percent_on_the_guest": 25}}, "-3": {"nearest_atoms_Å": {"Se": [2.45, 2.47, 2.49, 2.5, 2.52]}, "guest_off_its_site_Å": 0.53, "largest_move_of_a_host_atom_Å": 1.21, "the_cell's_moment_μB": 3, "moment_on_the_guest_μB": 2.75, "highest_filled_orbital": {"eV": 0.73, "percent_on_the_guest": 24}, "lowest_empty_orbital": {"eV": 1.67, "percent_on_the_guest": 62}}}}, "HSE06": {"moments_and_shares": "Hirshfeld's and Voronoi's, in our DFT code", "nearest_atoms_of_the_replaced_atom_Å": {"Se": [2.36, 2.36, 2.36, 2.36]}, "by_charge": {"+1": {"nearest_atoms_Å": {"Se": [2.3, 2.3, 2.31, 2.31]}, "guest_off_its_site_Å": 0.01, "largest_move_of_a_host_atom_Å": 0.08, "the_cell's_moment_μB": 1, "moment_on_the_guest_μB": 2.56, "highest_filled_orbital": {"eV": -0.2, "percent_on_the_guest": 1}, "lowest_empty_orbital": {"eV": 0.37, "percent_on_the_guest": 15}}, "0": {"nearest_atoms_Å": {"Se": [2.33, 2.33, 2.33, 2.33]}, "guest_off_its_site_Å": 0.01, "largest_move_of_a_host_atom_Å": 0.07, "the_cell's_moment_μB": 2, "moment_on_the_guest_μB": 2.57, "highest_filled_orbital": {"eV": -0.01, "percent_on_the_guest": 9}, "lowest_empty_orbital": {"eV": 1.46, "percent_on_the_guest": 41}}, "-1": {"nearest_atoms_Å": {"Se": [2.39, 2.4, 2.42, 2.43]}, "guest_off_its_site_Å": 0.22, "largest_move_of_a_host_atom_Å": 0.3, "the_cell's_moment_μB": 3, "moment_on_the_guest_μB": 3.08, "highest_filled_orbital": {"eV": 0.33, "percent_on_the_guest": 18}, "lowest_empty_orbital": {"eV": 2.03, "percent_on_the_guest": 50}}, "-2": {"nearest_atoms_Å": {"Se": [2.5, 2.5, 2.5, 2.5]}, "guest_off_its_site_Å": 0.04, "largest_move_of_a_host_atom_Å": 0.33, "the_cell's_moment_μB": 4, "moment_on_the_guest_μB": 3.69, "highest_filled_orbital": {"eV": 0.88, "percent_on_the_guest": 36}, "lowest_empty_orbital": {"eV": 2.82, "percent_on_the_guest": 4}}}}, "DD-RSH-CAM": {"moments_and_shares": "Hirshfeld's and Voronoi's, in our DFT code", "nearest_atoms_of_the_replaced_atom_Å": {"Se": [2.36, 2.36, 2.36, 2.36]}, "by_charge": {"+1": {"nearest_atoms_Å": {"Se": [2.43, 2.44, 2.45, 2.45]}, "guest_off_its_site_Å": 0.01, "largest_move_of_a_host_atom_Å": 0.38, "the_cell's_moment_μB": 1, "moment_on_the_guest_μB": 3.53, "highest_filled_orbital": {"eV": -0.09, "percent_on_the_guest": 4}, "lowest_empty_orbital": {"eV": 0.85, "percent_on_the_guest": 4}}, "0": {"nearest_atoms_Å": {"Se": [2.36, 2.37, 2.37, 2.37]}, "guest_off_its_site_Å": 0.01, "largest_move_of_a_host_atom_Å": 0.07, "the_cell's_moment_μB": 2, "moment_on_the_guest_μB": 3.16, "highest_filled_orbital": {"eV": -0.03, "percent_on_the_guest": 4}, "lowest_empty_orbital": {"eV": 1.42, "percent_on_the_guest": 29}}, "-1": {"nearest_atoms_Å": {"Se": [2.41, 2.42, 2.44, 2.44]}, "guest_off_its_site_Å": 0.23, "largest_move_of_a_host_atom_Å": 0.31, "the_cell's_moment_μB": 3, "moment_on_the_guest_μB": 3.21, "highest_filled_orbital": {"eV": 0.12, "percent_on_the_guest": 6}, "lowest_empty_orbital": {"eV": 2.49, "percent_on_the_guest": 52}}, "-2": {"nearest_atoms_Å": {"Se": [2.53, 2.53, 2.54, 2.54]}, "guest_off_its_site_Å": 0.04, "largest_move_of_a_host_atom_Å": 0.34, "the_cell's_moment_μB": 4, "moment_on_the_guest_μB": 3.78, "highest_filled_orbital": {"eV": 0.52, "percent_on_the_guest": 14}, "lowest_empty_orbital": {"eV": 3.24, "percent_on_the_guest": 1}}}}}, "structure": {"host": {"relaxed_in": "r²SCAN+rVV10", "relaxed_by": "our DFT code", "cell": {"a": 5.793, "c": 9.642}, "sites": [["Ge", "4a", 0, 0, 0], ["Se", "8d", 0.2477, 0.25, 0.125]], "starting_structure": "a calculated one from the Materials Project"}, "defect_in_r²SCAN+rVV10": {"supercell_vectors_Å": [[-11.586, 0.0, 0.0], [0.0, -11.586, 0.0], [-5.793, -5.793, 9.642]], "the_16_nearest_atoms_from_the_guest_by_charge_Å": {"+1": [["Se", 1.38, 1.39, 1.19], ["Se", -1.4, 1.39, -1.16], ["Se", 1.4, -1.37, -1.2], ["Se", -1.39, -1.4, 1.17], ["Ge", 0.01, -2.92, 2.42], ["Ge", -2.93, -0.01, -2.42], ["Ge", 2.92, 0.03, -2.44], ["Ge", -0.02, 2.93, 2.43], ["Se", 1.44, -1.46, 3.63], ["Se", -1.47, -1.43, -3.63], ["Se", 1.45, 1.44, -3.65], ["Se", -1.43, 1.47, 3.65], ["Se", 1.46, -4.32, 1.18], ["Se", -1.46, 4.32, 1.17], ["Se", -4.33, -1.44, -1.17], ["Se", 4.31, 1.47, -1.19]], "0": [["Se", -1.44, 1.42, -1.13], ["Se", 1.39, 1.46, 1.15], ["Se", 1.45, -1.39, -1.17], ["Se", -1.42, -1.43, 1.15], ["Ge", -0.02, -2.88, 2.4], ["Ge", 2.9, 0.02, -2.41], ["Ge", -2.91, 0.04, -2.4], ["Ge", -0.01, 2.92, 2.41], ["Se", 1.45, -1.44, 3.59], ["Se", -1.47, -1.42, -3.6], ["Se", 1.45, 1.47, -3.61], ["Se", -1.45, 1.47, 3.62], ["Se", 1.43, -4.33, 1.2], ["Se", 4.34, -1.42, 1.21], ["Se", -1.45, -4.33, -1.21], ["Se", -4.35, -1.41, -1.2]], "-1": [["Se", 1.41, 1.39, 1.32], ["Se", -1.41, -1.4, 1.31], ["Se", -1.64, 1.53, -0.86], ["Se", 1.69, -1.51, -0.83], ["Ge", -2.92, 0.1, -2.18], ["Ge", 2.94, -0.07, -2.17], ["Ge", -0.05, -2.85, 2.54], ["Ge", 0.06, 2.86, 2.55], ["Se", -1.46, -1.39, -3.36], ["Se", 1.49, 1.41, -3.35], ["Se", 1.47, -1.45, 3.73], ["Se", -1.43, 1.46, 3.77], ["Se", -4.35, -1.41, -1.03], ["Se", -1.43, -4.36, -1.03], ["Se", 1.45, 4.35, -1.03], ["Se", 4.4, 1.43, -1.03]], "-2": [["Se", 1.64, -1.55, -0.97], ["Se", -1.58, -1.53, 1.12], ["Se", 1.5, 1.68, 1.01], ["Se", -1.66, 1.55, -0.99], ["Ge", 2.89, -0.13, -2.28], ["Ge", -2.93, 0.14, -2.3], ["Ge", 0.07, 2.88, 2.36], ["Ge", -0.19, -2.86, 2.38], ["Se", 1.44, 1.41, -3.42], ["Se", -1.5, -1.38, -3.48], ["Se", 1.36, -1.45, 3.55], ["Se", -1.45, 1.45, 3.55], ["Se", 1.34, -4.34, 1.29], ["Se", 4.35, 1.42, -1.18], ["Se", -1.47, -4.35, -1.2], ["Se", 1.43, 4.38, -1.17]], "-3": [["Se", 1.7, -1.76, -0.18], ["Se", 1.27, 1.5, 1.5], ["Se", -1.45, -1.29, 1.55], ["Se", -1.97, 1.49, -0.45], ["Se", 0.71, 0.88, -2.25], ["Ge", 2.63, -0.33, -1.73], ["Ge", -3.08, 0.11, -1.92], ["Se", -1.59, -1.36, -3.12], ["Ge", -0.12, 2.82, 2.77], ["Ge", -0.24, -2.82, 2.82], ["Se", 1.38, -1.43, 3.96], ["Se", 4.16, 1.33, -0.83], ["Se", -1.64, 1.43, 3.97], ["Se", -1.55, -4.32, -0.72], ["Se", 1.37, 4.42, -0.8], ["Se", -4.56, -1.42, -0.84]]}}}, "notes": {"on all the methods": ["Charges from +2 to −4 were calculated, in a supercell of 48 atoms whose images lie 11.6 Å apart. There, at one mean-value k-point, away from Γ, VASP relaxed 73 defect structures with PBEsol, and then, with r²SCAN+rVV10, the best at each charge that the defect held. A relaxation stops, often at its first step in the second functional, once it is predicted to gain under 4 meV more in the first or 8 meV in the second (16 after its first step), and that gain is counted. One that runs out of steps may have up to 50 meV left. The size correction (after Kumagai and Oba) uses a static permittivity of 9.4 to 10.5 by axis. Of the structures in PBEsol, 32 began from random distortions, at charges of +2, +1, 0, −1, −2 and −3, and one of these came to no usable end. Where PBEsol left other forms near the best there, the lowest few were relaxed in r²SCAN+rVV10 too. Last, six in PBEsol began from the best structure of a nearby charge. That stage found no clearly lower state that is counted. Afterwards the best structure was relaxed again in r²SCAN+rVV10 with another net moment: 4 μB at −4. Such starting structures were picked by the spins that a hybrid or a second code had found in a first pass, by close d orbitals, or by the next charge's new spin. That gave a lower state, in the first supercell by 0.44 eV at −4 (from 2 to 4 μB).", "Only the nearest neighbours are listed, so longer bonds may be left out.", "Every value leaves out spin–orbit coupling, which in r²SCAN+rVV10 narrows the host's gap by 0.06 eV (4%).", "The host was relaxed with its symmetry kept. On a coarser k-mesh that both codes took, VASP's gap with the supercell's PAW files differs from our DFT code's in HSE06 by +0.000 eV (+0.0%), and in DD-RSH-CAM by −0.019 eV (−0.7%).", "DD-RSH-CAM's share of exact exchange comes from the electronic permittivity in r²SCAN, and wasn't made self-consistent. Fitted to the screening in the random-phase approximation on r²SCAN's bands, its inverse range is 1.19 Å⁻¹.", "The search can still miss a lower structure. In 91 settled defects of a random sample, twelve further random starting structures at each charge that they held lowered the least energy at some Fermi level by over 0.1 eV in 11, in r²SCAN's first supercell. The median of those falls was 0.4 eV (17% of the gap), and the largest 1.9 eV. Counting unstable charges too, 27 of 424 states fell by over 0.1 eV. This record's values include no such further random structures.", "To scale any error here, 0.1 eV is 4.2% of this crystal's gap in HSE06. The tests and other runs of ours that the methods' notes cite mostly used earlier builds of the programs."], "on r²SCAN+rVV10": ["Aligned by the mean electrostatic potential, HSE06's valence-band top lies 0.28 eV below r²SCAN+rVV10's, and its conduction-band bottom 0.29 eV above r²SCAN+rVV10's, whose gap is 1.80 eV with the supercell's settings. Unless it is said below, a deep level stays put while those edges move, so its depth changes by that edge's shift.", "With r²SCAN+rVV10, VASP also relaxed the states that are stable or nearly so in a larger supercell, of 96 atoms whose images lie 15.1 Å apart, and corrected them likewise. That changed their energies by −0.03 eV at +1, −0.03 eV at 0, −0.03 eV at −1, −0.03 eV at −2 and +0.06 eV at −3. The results include those changes, while the structures and the relaxation that follows a capture are the first cell's. Any other charge takes the change of the nearest one that was repeated.", "At a charge of +1, with one unpaired electron and 67% of the atoms' spin on one Cr, it has 4 Se at 2.29 Å, where Ge had 4 Se at 2.37 Å. At a charge of 0, with two unpaired electrons and 83% of the atoms' spin on one Cr, it has 4 Se at 2.32 Å, where Ge had 4 Se at 2.37 Å. At a charge of −1, with three unpaired electrons and 89% of the atoms' spin on one Cr, it has 4 Se at 2.38 to 2.41 Å, where Ge had 4 Se at 2.37 Å. At a charge of −2, with four unpaired electrons and 91% of the atoms' spin on one Cr, it has 4 Se at 2.47 Å, where Ge had 4 Se at 2.37 Å. At a charge of −3, with three unpaired electrons and 90% of the atoms' spin on one Cr, it has 5 Se at 2.45 to 2.52 Å, where Ge had 4 Se at 2.37 Å, and lies 0.5 Å off the site, and one Se atom has moved 1.2 Å towards the defect's site.", "The atoms then move, by 4.6 amu^½ Å in mass-weighted distance, and give 0.33 eV to phonons, so the emission peaks at 0.88 eV. Of that relaxation, 0.07 eV is the correction for the cell's size, mostly for the ions' polarisation beyond it. The motion and its forces are only those within the cell. By the forces that set off that motion, the phonons' mean energy is 18 meV, and so the Huang–Rhys factor is 18. That makes the band 0.18 eV wide at half its height in the cold, and 0.31 eV at 300 K. The two states' parabolas cross 0.60 eV up, which is the classical barrier to capture without light. Any error in HSE06's gap passes into these energies. Stiff modes rule the phonons' mean energy, so the Huang–Rhys factor is a lower bound. This isn't the light of a transition within Cr's own d or f shells, which wasn't calculated. In our tests of an earlier version of this method in GaN, emission peaks were 0.15 to 0.9 eV too low, or 4 to 26% of its gap.", "At a charge of −4 at least one starting structure didn't settle, or moved atoms too far out for this cell, and is left out. Where Cr has a partly filled d or f shell, its levels are less sure, since r²SCAN misplaces such a shell. That near the conduction-band bottom, and at so high a charge, (−2/−3) may not lie in the gap at all, given the error of the correction for the cell's size.", "With the Fermi level less than 0.16 eV below the conduction-band bottom its energy is below zero, so it would form until it had pushed the Fermi level back.", "At a charge of −4, where it isn't stable, the last carriers may be the band's own, which only so small a cell holds near the defect. The size correction reaches 2.2 eV in the first supercell, so the energy at a charge of −4 is less sure. The level (−2/−3) lies inside r²SCAN's own conduction band, and would leave the gap if it moved with that edge to HSE06's. The charge −2 is stable by only 0.01 eV, which is within this method's error, so it may not be stable at all.", "The chemical potentials rest on energies at 0 K in r²SCAN+rVV10, by our DFT code, of the elements, the host and any competing phases, each relaxed within its symmetry and searched for lower magnetic states in small cells. Those phases were picked from lists of known and predicted crystals by earlier calculations and learned potentials' estimates, so one may have been missed. Unmeasured cells that seem to be only the host with a little of the guest weren't counted."], "on HSE06": ["Our DFT code then relaxed the perfect cell and ten of the defect's structures in HSE06, on the same lattice but without dispersion forces. The perfect cell's atoms moved by up to 0.02 Å, which gained 0.05 eV, and the defect's structures were given the same moves beforehand. The valence-band top and the gap of 2.44 eV are HSE06's by our DFT code for the crystal's own cell, whose atoms were relaxed likewise, but on a k-mesh and with its symmetry kept. That widened the gap by 0.07 eV.", "At each structure's end our DFT code searched for a lower electronic state, with the net spin free. The atoms were held in that search, so it can miss a state that is lower only once they have moved. At a charge of +2 it found a state 0.34 eV lower, with a net moment of 0.0 μB, which isn't counted, since a carrier is in a band or a wide orbital there, which gains too much by exchange with itself in so small a cell.", "At a charge of +2 the defect was also relaxed from the structure and spin that it has in DD-RSH-CAM, which gave no clearly lower state that it holds tightly. At a charge of +1 the defect was also relaxed from the structure and spin that it has in DD-RSH-CAM, which gave no clearly lower state that it holds tightly.", "With r²SCAN+rVV10, VASP also relaxed the states that are stable or nearly so in a larger supercell, of 96 atoms whose images lie 15.1 Å apart, and corrected them likewise. That changed their energies by −0.03 eV at +1, −0.03 eV at 0, −0.03 eV at −1, −0.03 eV at −2 and +0.06 eV at −3. HSE06 wasn't run in that cell, and its energies at those charges are given the same changes. Any other charge takes the change of the nearest one that was repeated.", "As the Fermi level rises through the gap, the defect's charge goes from +1 to 0, then −1, then −2. (+1/0) lies 0.01 eV above the valence-band top and 2.43 eV below the conduction-band bottom. (0/−1) lies 0.92 eV above the valence-band top and 1.52 eV below the conduction-band bottom. (−1/−2) lies 1.88 eV above the valence-band top and 0.57 eV below the conduction-band bottom.", "At a charge of +1, with one unpaired electron and 61% of the atoms' spin on one Cr, it has 4 Se at 2.31 Å, where Ge had 4 Se at 2.36 Å. At a charge of 0, with two unpaired electrons and 79% of the atoms' spin on one Cr, it has 4 Se at 2.33 Å, where Ge had 4 Se at 2.36 Å. At a charge of −1, with three unpaired electrons and 92% of the atoms' spin on one Cr, it has 4 Se at 2.39 to 2.43 Å, where Ge had 4 Se at 2.36 Å. At a charge of −2, with four unpaired electrons and 92% of the atoms' spin on one Cr, it has 4 Se at 2.50 Å, where Ge had 4 Se at 2.36 Å.", "The defect's own relaxation in HSE06 gained 0.03 eV at +2, 0.03 eV at +1, 0.02 eV at 0, 0.03 eV at −1, 0.04 eV at −2, 0.03 eV at −3 and 0.05 eV at −4.", "At a charge of 0 the defect can capture an electron from the conduction-band bottom, which frees 1.52 eV. The atoms then move, by 4.8 amu^½ Å in mass-weighted distance, and give 0.43 eV to phonons, so the emission peaks at 1.09 eV. Of that relaxation, 0.08 eV is the correction for the cell's size, mostly for the ions' polarisation beyond it. The motion and its forces are only those within the cell. By the forces that set off that motion, the phonons' mean energy is 22 meV, and so the Huang–Rhys factor is 20. That makes the band 0.23 eV wide at half its height in the cold, and 0.36 eV at 300 K. The two states' parabolas cross 0.69 eV up, which is the classical barrier to capture without light. Any error in HSE06's gap passes into these energies. Stiff modes rule the phonons' mean energy, so the Huang–Rhys factor is a lower bound. This isn't the light of a transition within Cr's own d or f shells, which wasn't calculated. This hybrid's light, as it's calculated here, wasn't checked against measurement.", "At a charge of −4 at least one starting structure didn't settle, or moved atoms too far out for this cell, and is left out. Where Cr has a partly filled d or f shell, its levels are less sure, since its starting structures and spins come from semilocal functionals, and a hybrid too can misplace such a shell.", "The level (+1/0) lies so near the valence-band top that the charge +1 may not be stable. HSE06 often makes so wide a gap too narrow, by a few tenths of an eV or, in the widest, by over 2 eV, so levels may lie further from one edge or both than is given, and one just inside the true gap may be missed.", "The search can miss holes that are trapped on separate anions, and the hybrid was given a further start for them only where its notes say so, on one choice of atoms. So a state with several holes may lie lower than any here, by some tenths of an eV or more, which would move or add levels on the valence band's side."], "on DD-RSH-CAM": ["Our DFT code then relaxed the perfect cell and nine of the defect's structures in DD-RSH-CAM, on the same lattice but without dispersion forces. The perfect cell's atoms moved by up to 0.02 Å, which gained 0.07 eV, and the defect's structures were given the same moves beforehand. The valence-band top and the gap of 2.85 eV are DD-RSH-CAM's by our DFT code for the crystal's own cell, whose atoms were relaxed likewise, but on a k-mesh and with its symmetry kept. That widened the gap by 0.09 eV. DD-RSH-CAM's share of exact exchange falls from 100% at short range to 14% at long range, which is the inverse of the crystal's electronic permittivity, and is half way between at 0.4 Å.", "At each structure's end our DFT code searched for a lower electronic state, with the net spin free. The atoms were held in that search, so it can miss a state that is lower only once they have moved. At a charge of +2 the state that counts is that search's, with opposed moments and no net spin, and lies 2.70 eV below the state with no net spin from which the search began, which is part of its gain on relaxing.", "At a charge of +1 the defect was also relaxed from the structure and spin that it has in HSE06, which gave no clearly lower state that it holds tightly.", "With r²SCAN+rVV10, VASP also relaxed the states that are stable or nearly so in a larger supercell, of 96 atoms whose images lie 15.1 Å apart, and corrected them likewise. That changed their energies by −0.03 eV at +1, −0.03 eV at 0, −0.03 eV at −1, −0.03 eV at −2 and +0.06 eV at −3. DD-RSH-CAM wasn't run in that cell, and its energies at those charges are given the same changes. Any other charge takes the change of the nearest one that was repeated.", "As the Fermi level rises through the gap, the defect's charge goes from +1 to 0, then −1, then −2. (+1/0) lies 0.22 eV above the valence-band top and 2.63 eV below the conduction-band bottom. (0/−1) lies 0.63 eV above the valence-band top and 2.22 eV below the conduction-band bottom. (−1/−2) lies 1.70 eV above the valence-band top and 1.15 eV below the conduction-band bottom.", "That puts (+1/0) 2.09 eV, (0/−1) 1.17 eV, (−1/−2) 0.31 eV and (−2/−3) 0.28 eV below HSE06's conduction-band bottom.", "At a charge of +1, with one unpaired electron and 58% of the atoms' spin on one Cr, it has 4 Se at 2.44 Å, where Ge had 4 Se at 2.36 Å. At a charge of 0, with two unpaired electrons and 73% of the atoms' spin on one Cr, it has 4 Se at 2.37 Å, where Ge had 4 Se at 2.36 Å. At a charge of −1, with three unpaired electrons and 91% of the atoms' spin on one Cr, it has 4 Se at 2.41 to 2.44 Å, where Ge had 4 Se at 2.36 Å. At a charge of −2, with four unpaired electrons and 95% of the atoms' spin on one Cr, it has 4 Se at 2.53 Å, where Ge had 4 Se at 2.36 Å.", "The defect's own relaxation in DD-RSH-CAM gained 2.77 eV at +2, 0.30 eV at +1, 0.08 eV at 0, 0.05 eV at −1, 0.11 eV at −2, 0.03 eV at −3 and 0.11 eV at −4.", "At a charge of −2 the defect can capture a hole from the valence-band top, which frees 1.70 eV. The atoms then move, by 5.0 amu^½ Å in mass-weighted distance, and give 0.46 eV to phonons, so the emission peaks at 1.24 eV. Of that relaxation, 0.08 eV is the correction for the cell's size, mostly for the ions' polarisation beyond it. The motion and its forces are only those within the cell. By the forces that set off that motion, the phonons' mean energy is 21 meV, and so the Huang–Rhys factor is 22. That makes the band 0.23 eV wide at half its height in the cold, and 0.37 eV at 300 K. The two states' parabolas cross 0.84 eV up, which is the classical barrier to capture without light. Any error in DD-RSH-CAM's gap passes into these energies. Stiff modes rule the phonons' mean energy, so the Huang–Rhys factor is a lower bound. This isn't the light of a transition within Cr's own d or f shells, which wasn't calculated. This hybrid's light, as it's calculated here, wasn't checked against measurement.", "At a charge of −4 at least one starting structure didn't settle, or moved atoms too far out for this cell, and is left out. Where Cr has a partly filled d or f shell, its levels are less sure, since its starting structures and spins come from semilocal functionals, and a hybrid too can misplace such a shell.", "The search can miss holes that are trapped on separate anions, and the hybrid was given a further start for them only where its notes say so, on one choice of atoms. So a state with several holes may lie lower than any here, by some tenths of an eV or more, which would move or add levels on the valence band's side."]}, "run_times": ["HSE06 single point, with a search for lower states, in our DFT code, 2 runs (48 atoms): 266 to 2,313 s each on 8 vCPUs (AMD EPYC, Intel Xeon).", "HSE06 relaxation, with a search for lower states, in our DFT code, 11 runs (48 atoms): 365 to 2,811 s each on 8 vCPUs (AMD EPYC, Intel Xeon).", "HSE06 band edges of the host in our DFT code, 2 runs (6 atoms): 18 to 33 s each on 16 vCPUs (AMD EPYC, Intel Xeon).", "HSE06 relaxation of the host's own cell in our DFT code (6 atoms): 11 s on 8 vCPUs (AMD EPYC).", "DD-RSH-CAM single point, with a search for lower states, in our DFT code, 2 runs (48 atoms): 373 to 1,641 s each on 8 vCPUs (AMD EPYC).", "DD-RSH-CAM relaxation, with a search for lower states, in our DFT code, 11 runs (48 atoms): 350 to 7,338 s each on 8 vCPUs (AMD EPYC, Intel Xeon).", "DD-RSH-CAM band edges of the host in our DFT code, 2 runs (6 atoms): 20 to 39 s each on 16 vCPUs (AMD EPYC, Intel Xeon).", "DD-RSH-CAM relaxation of the host's own cell in our DFT code (6 atoms): 17 s on 8 vCPUs (AMD EPYC).", "HSE06 single point of a reference in our DFT code, 2 runs (2 atoms): 22 to 29 s each on 8 vCPUs (AMD EPYC).", "r²SCAN+rVV10 single point, with a search for lower states, in our DFT code, 6 runs (48 atoms): 54 to 176 s each on 8 vCPUs (AMD EPYC, Intel Xeon).", "r²SCAN+rVV10 single point of a reference in our DFT code, 2 runs (2 atoms): 4 to 6 s each on 8 vCPUs (AMD EPYC)."]}